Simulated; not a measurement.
{"formula": "CaScAgAu", "space_group": "F-43m", "property": "relaxed structure and formation energy", "method": {"name": "r²SCAN", "program": "our DFT code", "known_error": "On alloys and other crystals with few anions or none in our tests, it missed measured formation enthalpies by 0.05 eV per atom and volumes by 1.5% on average. Its competing phases and elements may have used any of our builds. Put on one zero, their energies agreed within 0.13 meV per atom in nine of ten, but about one magnetic run in fifty ended in another state."}, "notes": ["A learned potential took the relaxation's first steps, and DFT finished it. No distortion of lower symmetry was looked for, except any that an order of spins or orbitals brings, so the crystal may be unstable against one.", "The values with spin–orbit coupling rest on a further run, with no atom moved. All the others leave it out. In our tests on six compounds, our DFT code and VASP differed by 0.01 eV per atom on average in the coupling's effect on the formation energy.", "The hull is built from a list of measured and predicted phases of these elements, in the same method. Most of those were relaxed by a learned potential and then loosely by DFT, which in a few left the potential's cell as it was.", "In our tests the cohesive energies of 22 transition metals missed by 0.4 eV per atom on average, and a compound carries its elements' errors in proportion.", "The states at the Fermi level are averaged over about 0.1 eV.", "The formation energy is relative to fcc Ca, hcp Sc (ferromagnetic in r²SCAN, unlike the real metal; the moments lower that metal by about 40 meV per Sc atom), fcc Ag and fcc Au.", "Our list of phases has no other structure of this formula, so none was compared."], "values": {"formation_energy_eV_per_atom": -0.494, "energy_above_hull_meV_per_atom": 95, "cohesive_energy_eV_per_atom": 3.59, "band_gap_eV": 0.0, "states_at_fermi_level_per_eV_per_atom": 0.71, "unenhanced_sommerfeld_coefficient_mJ_per_K2_per_mol_of_atoms": 1.67, "density_g_per_cm3": 7.56, "volume_Å3_per_atom": 21.42, "magnetic_order": "none", "formation_energy_with_spin_orbit_eV_per_atom": -0.511, "band_gap_with_spin_orbit_eV": 0.0, "states_at_fermi_level_with_spin_orbit_per_eV_per_atom": 0.61, "dimensions_of_bonding": 3, "is_polar": false, "nearest_neighbours_Å": {"Ca–Au": 3.03, "Sc–Ag": 3.03}, "neighbours": {"Ca": "4 Au at 3.03 Å, 4 Ag at 3.03 Å and 6 Sc at 3.50 Å", "Sc": "4 Ag at 3.03 Å, 4 Au at 3.03 Å and 6 Ca at 3.50 Å", "Ag": "4 Sc at 3.03 Å, 4 Ca at 3.03 Å and 6 Au at 3.50 Å", "Au": "4 Ca at 3.03 Å, 4 Sc at 3.03 Å and 6 Ag at 3.50 Å"}, "lowest_mixture_of_other_formulas": [{"formula": "Ca2AgAu", "space_group": "Pmc2_1", "share_of_atoms": 0.5, "formation_energy_eV_per_atom": -0.586, "structure_is_from": "OQMD"}, {"formula": "ScAg2", "space_group": "I4/mmm", "share_of_atoms": 0.188, "formation_energy_eV_per_atom": -0.292, "structure_is_from": "the Materials Project"}, {"formula": "Sc2Au", "space_group": "Pnma", "share_of_atoms": 0.188, "formation_energy_eV_per_atom": -0.715, "structure_is_from": "the Materials Project"}, {"formula": "ScAu", "space_group": "Cmcm", "share_of_atoms": 0.125, "formation_energy_eV_per_atom": -0.86, "structure_is_by_analogy": true}], "energy_above_that_mixture_meV_per_atom": 95}, "structure": {"cell": {"a": 6.998}, "sites": [["Ca", "4a", 0, 0, 0], ["Sc", "4b", 0.5, 0.5, 0.5], ["Ag", "4c", 0.25, 0.25, 0.25], ["Au", "4d", 0.75, 0.75, 0.75]], "relaxed_in": "r²SCAN", "before_relaxation": {"source": "a calculated one from the Alexandria database", "space_group": "F-43m", "cell": {"a": 7.052}, "sites": [["Ca", "4a", 0, 0, 0], ["Sc", "4b", 0.5, 0.5, 0.5], ["Ag", "4c", 0.25, 0.25, 0.25], ["Au", "4d", 0.75, 0.75, 0.75]]}}, "notes_on_the_results": {"notes": ["The ScAu in the mixture lies 5 meV per atom below a measured form, which is in space group Pm-3m (COD 1510291).", "No lower state came from starting with parallel or opposed spins."]}, "run_times": {"relaxation_and_ground_state": ["The learned potential PET-MAD, first guess at the structure, which DFT may not use (4 atoms): 13 s on 4 vCPUs (AMD EPYC).", "Our DFT code, r²SCAN single point, 9 runs: from 9 s (4 atoms, 7×7×7 k-mesh, light settings) to 39 s (8 atoms, 256 k-points, spin-polarised, light settings) on 4 vCPUs (Intel Xeon), summing to 2.4 min.", "Our DFT code, r²SCAN relaxation, 2 runs (4 atoms, 4 steps): 17 s (432 k-points) and 36 s (14×14×14 k-mesh) on 4 vCPUs (Intel Xeon).", "Our DFT code, r²SCAN single point with band energies (4 atoms, 8×8×8 k-mesh, bands at 96 k-points): 18 s on 4 vCPUs (Intel Xeon).", "Our DFT code, r²SCAN single point with density of states (4 atoms, 12×12×12 k-mesh): 15 s on 4 vCPUs (Intel Xeon).", "Our DFT code, r²SCAN+SOC single point with density of states (4 atoms, 12×12×12 k-mesh): 22 s on 16 vCPUs (Intel Xeon).", "Together these used 22 vCPU-minutes."]}}